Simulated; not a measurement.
{"formula": "TaRh6Pt5", "space_group": "Cmmm", "property": "optical response and colour of a metal", "method": {"name": "r²SCAN", "program": "dft", "known_error": "In our tests on 21 metals, its reflectance near 633 nm missed the measured one by 4 percentage points in the median, but by 19 to 28 in copper, TiN and AuAl₂, and in an earlier test by 38 in VN."}, "notes": ["The spectrum is that of independent particles, without local fields or spin–orbit coupling. The free electrons' damping isn't calculated, but taken as 0.1 eV. The transitions between bands are smeared by 0.1 eV, and their lifetimes, which would smooth peaks and dips, are left out.", "A reflectance is a flat surface's at normal incidence, and the colour is that of its mirror reflection in daylight. They and ε are means over polarisations. The film is free-standing and has that mean ε, and the sunlight is AM1.5G. The sphere is far smaller than the wavelength, and a value for a range is a mean over photon energy.", "The lowest plasmon is taken as the first energy at which ε₁ rises through zero with an ε₂ under 2, or under 5 if that zero is sharp."], "values": {"unscreened_plasma_energy_of_free_electrons_eV": 5.13, "least_unscreened_plasma_energy_over_polarisations_eV": 4.49, "polarisation_of_plasmon_and_onset": "along a", "lowest_plasmon_eV": null, "interband_onset_eV": null, "reflectance_percent": {"450 nm": 67, "550 nm": 67, "633 nm": 72, "650 nm": 72}, "permittivity_at_633_nm": {"ε1": -17, "ε2": 28}, "interband_ε2": {"0.5 eV": 184, "0.75 eV": 96, "1 eV": 65, "1.25 eV": 51, "1.5 eV": 39, "2 eV": 27, "3 eV": 21, "5 eV": 5.9}, "plasmonic_quality_−ε1/ε2_at_633_nm": 0.62, "colour_CIELAB": {"L*": 86, "a*": 2, "b*": 1, "C*": 3}, "sunlight_absorbed_by_an_opaque_piece_percent": 25, "daylight_through_a_10_nm_film_percent": 14, "width_of_hyperbolic_range_eV": 0.0, "absorption_of_a_small_sphere_in_water_um2_per_um3": {"400 to 700 nm": 9.6, "700 to 1350 nm": 2.3}, "mean_interband_ε2_from_800_to_2500_nm": 76}, "structure": {"cell": {"a": 3.892, "b": 11.652, "c": 7.737}, "sites": [["Ta", "2a", 0, 0, 0], ["Rh", "4l", 0, 0.5, 0.2443], ["Rh", "8n", 0, 0.1661, 0.2459], ["Pt", "2d", 0, 0, 0.5], ["Pt", "4i", 0, 0.3378, 0], ["Pt", "4j", 0, 0.3364, 0.5]], "relaxed_in": "r²SCAN", "starting_structure": "a calculated one from the Alexandria database"}, "ground_state": {"method": "r²SCAN", "program": "dft", "energy_above_hull_meV_per_atom": 26, "magnetic_order": "none"}, "notes_on_the_results": {"notes": ["The free electrons' plasma energy is 5.13 eV (5.5 along a, 5.4 along b and 4.5 along c). The plasmon is given for light polarised along a, where the crystal conducts best. That polarisation's ε₁ first rises through zero at 9.20 eV, but with an ε₂ of 2.8 that is too damped to count as a plasmon. With such a loss a zero counts only if its width is under a fifth of its energy, and this one's width is 3.94 eV. That polarisation has no plasmon up to 24 eV.", "For light polarised along a, the ε₂ of the transitions between bands is already over 1 at 0.3 eV, the lowest energy that is looked at, so no onset is given.", "At 633 nm, depending on the polarisation, it reflects 71% along a, 73% along b and 71% along c, a contrast of 3 points by the unrounded values.", "The absorption of a small sphere of it in water has no strong, clear peak between 0.5 and 5 eV, but rises to 79 μm² per μm³ by 5 eV. The sphere's plasmon needs ε₁ near −3.5 and a small ε₂."]}, "run_times": {"this_property": ["r²SCAN single point with independent-particle optics (12 atoms, 400 k-points, 219 bands, k·p interpolation between the k-points): 6.1 min on 4 vCPUs (Intel Xeon)."]}}